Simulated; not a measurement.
{"formula": "CaCu4Zn4", "space_group": "I4/m", "property": "Bader charges", "method": {"name": "r²SCAN, with Bader's analysis of the density", "program": "our DFT code", "known_error": "In our tests on over 100 crystals, our DFT code's and VASP's mean charges of an element differed by 0.01 e in the median, and by about 0.3 e at most, in perchlorates, where our DFT code's match a calculation with all the electrons."}, "notes": ["A Bader charge is not an oxidation state: in a salt it's usually smaller, and in an alloy it also counts how the atoms share the space.", "Our own script averages the atoms' charges, and gives any maximum of the density on a bond between two like atoms of a non-metal or metalloid to those atoms.", "Electrons between the atoms, as in an electride, count as an atom's unless the density has a maximum there."], "values": {"mean_charges_e": {"Ca": 1.44, "Cu": -0.26, "Zn": -0.1}, "mean_basin_volumes_Å3": {"Ca": 16.1, "Cu": 14.6, "Zn": 18.0}}, "structure": {"cell": {"a": 8.247, "c": 4.299}, "sites": [["Ca", "2a", 0, 0, 0], ["Cu", "8h", 0.0957, 0.3948, 0], ["Zn", "8h", 0.2199, 0.6686, 0]], "relaxed_in": "r²SCAN", "starting_structure": "a calculated one from the Alexandria database"}, "ground_state": {"method": "r²SCAN", "program": "our DFT code", "energy_above_hull_meV_per_atom": 81, "magnetic_order": "none"}, "run_times": {"this_property": ["Our DFT code, r²SCAN single point with Bader charges (9 atoms, 648 k-points): 59 s on 4 vCPUs (Intel Xeon)."]}}